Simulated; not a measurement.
{"formula": "Ru2Ge3", "space_group": "P-4c2", "property": "surface energy and band edges", "of": {"face": "(1 0 0)", "terminations": ["Ge, with 2 Ru at 0.87 Å beneath it as cut", "Ge, with Ge at 0.25 Å and 2 Ru at 1.25 Å beneath it as cut"]}, "method": {"name": "r²SCAN on a slab, with HSE06 for the band edges that are marked so", "program": "dft", "known_error": "In our tests on ten faces, ionisation energies were on average 0.4 eV off in HSE06 and 0.8 in r²SCAN, and up to 1.1 and 1.7 too low (MgO), and seven faces' affinities 0.3 and 0.4 eV off on average, and up to 0.9 and 1.2; the surface energy is untested."}, "notes": ["The band edges given are the crystal's own.", "The surface stress is rough: in our test on one face of a metal, it went from 0.8 to 1.9 N/m with the mesh and the thickness.", "The cut breaks 22.5 Ru–Ge (2.39 to 2.65 Å) bonds per nm², besides 7.5 Ru–Ru (3.09 to 3.10 Å) contacts, for the two new faces together.", "The slab's two sides differ, so its energy and stress are their means, and any pair of numbers is in the order of the terminations.", "The slab is bare and stoichiometric. A learned potential (PET-OMat) chose its cut and starting positions, from which r²SCAN relaxed it, with its middle held. A reconstruction may have been missed.", "The remaining notes are on the crystal's structure and ground state.", "A real form can lie above another if it is made at high pressure or temperature. DFT can also misrank two forms, as r²SCAN puts rutile above anatase, and hcp Co above bcc.", "In an intermetallic compound, boride, carbide or silicide of a transition metal, the gap in r²SCAN can be too wide as well as too narrow."], "caution": "Some of these results are doubtful; see the notes after them.", "structure": {"cell": {"a": 5.736, "c": 9.278}, "sites": [["Ru", "2a", 0, 0, 0.25], ["Ru", "2d", 0.5, 0.5, 0], ["Ru", "4i", 0, 0.5, 0.1233], ["Ge", "4e", 0.3265, 0.3265, 0.25], ["Ge", "8j", 0.1517, 0.2823, 0.9143]], "relaxed_in": "r²SCAN", "starting_structure": "a calculated one from the Materials Project", "slab": {"atoms": 60, "thickness_A": 17.2, "surface_cell": {"a": 5.74, "b": 9.28, "gamma": 90.0}}}, "values": {"mean_surface_energy_J_per_m2": 2.04, "ionisation_energy_eV": [4.58, 4.61], "electron_affinity_eV": [4.12, 4.15], "ionisation_energy_hse06_eV": [4.51, 4.6], "electron_affinity_hse06_eV": [3.73, 3.82], "work_function_eV": [4.76, 4.79], "mean_tensile_surface_stress_averaged_over_directions_N_per_m": 2.4, "outer_atoms_move_out_from_slab_middle_A": [{"Ge": -0.35}, {"Ge": -0.31}]}, "ground_state": {"method": "r²SCAN", "program": "dft", "energy_above_hull_meV_per_atom": 6, "magnetic_order": "none"}, "notes_on_the_results": {"notes": ["The slab has no gap, because its faces have states of their own or charge passes between them. Moments or a larger reconstruction could open a gap and lower the energy.", "In the slab's middle the Fermi level lies 0.2 eV under the crystal's gap. In a thick crystal, charge would pass between the face and the inside and bend the bands, so the ionisation energy and the affinity may be too low by about as much.", "The band edges in HSE06 rest on its gap for the crystal, of 0.78 eV. In our tests on eight semiconductors of Ru or Ir, HSE06's gaps were 0.3 eV wider than measured on average, and r²SCAN's were the nearer in six.", "HSE06 was run on a mesh that is coarse for a slab with no gap, so its band edges are less sure.", "Another cut of this face gives 2.07 J/m², as the mean of its two sides.", "The remaining notes are on the crystal's structure and ground state.", "The crystal lies 6 meV per atom above another structure of this formula, one from the Materials Project in space group Pbcn."]}, "run_times": {"this_property": ["The learned potential PET-OMat, first guess at the structure, which DFT may not use (20 atoms): 8 s on 4 vCPUs (Intel Xeon).", "The learned potential PET-OMat, screening and relaxations of candidate slabs, 4 runs: from 91 s (at most 128 atoms, 1 face) to 5.9 min (at most 128 atoms, 13 faces) on 16 vCPUs (AMD EPYC), summing to 11 min.", "r²SCAN single point, 36 runs: from 23 s (80 atoms, 4 k-points, cell with vacuum) to 16 min (120 atoms, 25 k-points, cell with vacuum) on 16 vCPUs, summing to 2.2 h.", "r²SCAN single point, 5 runs: from 15 s (20 atoms, 100 k-points) to 16 min (60 atoms, 40 k-points, cell with vacuum) on 4 vCPUs (Intel Xeon), summing to 23 min.", "r²SCAN relaxation in a fixed cell (60 atoms, 8 k-points, cell with vacuum, 7 steps): 5.0 min on 4 vCPUs (Intel Xeon 6975P-C).", "r²SCAN relaxation in a fixed cell, 20 runs (cell with vacuum): from 32 s (40 atoms, 12 k-points, 7 steps) to 15 min (120 atoms, 16 k-points, 7 steps) on 16 vCPUs, summing to 81 min.", "HSE06 single point with band energies (20 atoms, 75 k-points, bands at 2 k-points): 2.0 min on 16 vCPUs (Intel Xeon).", "r²SCAN single point with band energies, 2 runs (20 atoms, bands at 1 k-point): 48 s (75 k-points) and 54 s (64 k-points) on 4 vCPUs (Intel Xeon).", "r²SCAN single point with band energies (120 atoms, 49 k-points, bands at 16 k-points, cell with vacuum): 8.0 min on 16 vCPUs (Intel Xeon).", "HSE06 single point, 7 runs (cell with vacuum): from 6.1 min (40 atoms, 12 k-points) to 33 min (60 atoms, 8 k-points) on 16 vCPUs, summing to 1.7 h.", "Together these used 92 vCPU-hours.", "These runs were for 7 cuts of its faces together."]}}